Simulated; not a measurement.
{"what": "Modifying a surface, as before an etch: OH replaced by Br, on β-Si₃N₄(0001) with 6.0 OH and 6.0 NH per nm²", "coverage": "3 exchanges in the cell, which is 2.0 per nm², or 1 for each (1×1) cell of the unreconstructed face", "series": "The coverage changes, through 1, 3, 6 and 9 in the cell.", "method": "Plane-wave PAW DFT in our DFT code, with a smooth cutoff centred on 570 eV, a Γ-centred 2×2 mesh, a dipole correction, and Gaussian smearing of 0.02 eV, extrapolated to zero. Slabs and gases were relaxed in r²SCAN+rVV10. RPBE, rev-vdW-DF2 and HSE06 are single points on the r²SCAN+rVV10 structures and lattice, and of those only rev-vdW-DF2 has dispersion. The cell keeps the untreated lattice, so a modified layer can be strained. Energies have no zero-point, thermal or spin–orbit terms, and none is a barrier. Each slab's energy had a search for lower electronic states, spin-polarised ones included (a lighter one in HSE06). Each gas is the lowest of a few shapes, in each functional's own lowest spin, which needn't be the measured ground state.", "starting_surface": "H₃₆N₆₀O₉Si₄₅, over 149.9 Å². The slab was cut from the bulk crystal, with five atomic planes. Its lowest layers are held at the bulk's places, and their cut bonds are capped with H. Its top was annealed with the learned potential PET-MAD-S 1.6, and r²SCAN+rVV10 then chose among several forms. The crystal's own narrow channels run straight through the slab, to its held back. Its lowest empty level lies at its back.", "search": "Basin hopping with short anneals, on the learned potentials PET-MAD-XS and PET-MAD-S (1.6), which have no spin, tried 5,301 structures, with the added atoms on the surface, in its bonds and beneath it. The lowest structures with other added elements were also tried here, first on a learned potential. The surface's own atoms could move, but none was added or lost beyond the exchange, which fixes only the net composition. A structure didn't count if a molecule had come off (but for a hydride that hydrogen bonds hold), if two like added atoms had bonded, if one lay among the held atoms, or if it stood over 6 Å above the starting top. DFT calculated 15 of them and relaxed 11, with PET-MAD-S choosing the optimiser's steps. The lowest in this cell needn't be the real surface's form, nor one that it can reach.", "known_errors": "This surface's values haven't been checked against measurements. On elemental metals, r²SCAN+rVV10 overbound 14 measured adatoms by a mean 12% of their bonds (0.41 eV), and RPBE erred by 5%. Against nine measured enthalpies of reactions among main-group gases, the bare electronic energies were off by a mean 2% (0.16 eV) in r²SCAN+rVV10, 8% in RPBE, 5% in rev-vdW-DF2 and 2% in HSE06. Against four of tungsten's fluorides, which also lack spin–orbit coupling, r²SCAN+rVV10 overbound by a mean 7% (0.9 eV). Removal energies haven't been checked against measurements, and aren't etch rates. They can jump by several eV between coverages, with how well the hole heals. Of about 1,600 whose remaining atoms another calculation also reached, a fifth were over 10% lower with the rest in its lowest known form. RPBE's removal energies can be far below the others'. In one test each on Si, TiN and HfO₂, relaxing the slabs in RPBE at its own volume raised them by 1, 5 and 19% (up to 0.65 eV), which closed under a fifth of that difference. A second search, twice as hard and from another seed, ended over 0.05 eV a cell above or below the first in 3 of 78 plain overlayers, and in 33 of 76 rebuilt layers. Those 33 differed by a median 3% of the mean reaction energy (0.04 eV), and four by over 10%. On the same structures and one k-point, VASP differed from our DFT code by a mean 0.7% in both 173 reaction energies (0.01 eV) and 100 removal energies (0.03 eV).", "lowest_structure_in_r²SCAN+rVV10": "The added atoms lie on the surface, and break none of its back bonds.", "reaction_energies_eV (negative is downhill)": [{"reaction": "OH(surface) + HBr(g) → Br(surface) + H₂O(g)", "mean_from_the_starting_surface": {"r²SCAN+rVV10": 0.33, "RPBE": 0.34, "rev-vdW-DF2": 0.3, "HSE06": 0.36}, "methods_on_its_sign": "they agree", "mean_from_1_to_3_in_the_cell": {"r²SCAN+rVV10": 0.3, "RPBE": 0.32, "rev-vdW-DF2": 0.27, "HSE06": 0.33}}, {"reaction": "OH(surface) + 1/2 Br₂(g) → Br(surface) + 1/2 O₂(g) + 1/2 H₂(g)", "mean_from_the_starting_surface": {"r²SCAN+rVV10": 2.29, "RPBE": 2.23, "rev-vdW-DF2": 2.29, "HSE06": 2.43}, "methods_on_its_sign": "they agree"}], "the_modified_layer": {"about": "All in r²SCAN+rVV10, as means over each group. For the surface's own atoms, two numbers are the values before and after the modification. Bonds are judged by distance. A back bond joins two of the starting surface's atoms, other than H and terminal groups, and counts as broken once it's 25% longer or another atom has gone into it. ICOHP (more negative for a stronger covalent bond, and not a bond energy) and the bond order ICOBI come from our DFT code's own, still provisional projection, and compare only between bonds of the same elements. Bader's charges are left out where their basins are in doubt. Löwdin's depend on the projection, and show only trends.", "added_atoms": [{"atoms": "3 Br, bonded to 1 Si", "height_over_those_Å": 1.97, "Bader_charge_e": -0.73, "Löwdin_charge_e": -0.21, "Br–Si": {"length_Å": 2.249, "ICOHP_eV": -6.49, "ICOBI": 0.85}}], "lowest_and_highest_added_atom_over_the_starting_top_Å": [0.66, 0.66], "mean_distance_to_the_nearest_like_added_atom_Å": {"Br": 4.63}, "the_surface's_atoms": [{"atoms": "3 Si, bonded to 1 Br of the added atoms", "rise_Å": -0.01, "Bader_charge_e": [3.25, 3.12], "change_of_Löwdin_charge_e": -0.21, "back_bonds_an_atom": {"before": 3.0, "kept": 3.0}, "kept_back_bonds": {"to": "N", "length_Å": [1.724, 1.717], "ICOHP_eV": [-8.18, -8.13], "ICOBI": [0.781, 0.811]}}], "broken_back_bonds_in_the_cell": 0}, "levels_eV": {"about": "The edges are the highest filled and lowest empty levels on the mesh, from the vacuum over the top face. The whole slab's are often states of its untreated back, so the upper half's take only levels with a third or more of their weight above about the starting slab's middle, and can jump by 1 eV or more as a level crosses that share. They are a thin slab's, which may be surface states, and aren't the bulk's ionisation energy or electron affinity.", "edges": {"r²SCAN+rVV10": {"before": {"whole_slab": [-6.61, -1.92], "upper_half": [-6.83, -1.44]}, "after": {"whole_slab": [-6.49, -1.82], "upper_half": [-6.59, -1.37]}}, "HSE06": {"before": {"whole_slab": [-7.24, -2.17], "upper_half": [-7.47, -1.27]}, "after": {"whole_slab": [-7.11, -2.05], "upper_half": [-7.22, -1.23]}}}, "rise_of_the_vacuum_level_over_the_held_atoms'_potential": {"r²SCAN+rVV10": -0.11, "RPBE": -0.1, "rev-vdW-DF2": -0.14, "HSE06": -0.12}}, "other_structures": {"others_that_r²SCAN+rVV10_relaxed_to_within_0.01_to_0.2_eV_a_cell": 3, "some_with_other_sites_or_bonds (which needn't be the next lowest)": [{"r²SCAN+rVV10_energy_above_this_one_eV_a_cell": 1.18, "added_atoms": "3 Br bonded to 1 Si. Broken bonds of the surface's own: 1. New ones: 1."}]}, "structure": {"about": "Relaxed in r²SCAN+rVV10, in Cartesian Å, and without its 81 deepest atoms.", "cell": [[13.158, 0.0, 0.0], [-6.579, 11.395, 0.0], [0.0, 0.0, 28.0]], "added": ["Br 2.05 1.31 10.99", "Br 6.69 1.37 10.98", "Br -2.16 8.72 10.98"], "others": ["O 10.93 1.09 10.33", "O 8.63 5.19 10.33", "O 0.17 5.12 10.33", "O 2.08 9.02 10.33", "O 4.31 4.89 10.33", "O 6.77 8.89 10.33", "H 1.82 8.08 10.32", "H 11.86 1.35 10.32", "H 8.40 4.25 10.32", "H 5.25 5.14 10.32", "H -0.52 5.80 10.32", "H 6.08 9.57 10.32", "H -3.96 10.55 9.78", "H -0.57 10.29 9.78", "H 4.53 1.95 9.78", "H 2.92 6.48 9.65", "H 4.15 9.43 9.65", "H 6.09 6.88 9.65", "H 9.52 2.66 9.65", "H -0.49 3.12 9.64", "H -2.46 5.62 9.64", "N 2.18 3.83 9.11", "N 8.75 7.57 9.11", "N 2.23 11.39 9.11", "Si 8.10 5.99 9.01", "Si 10.50 0.22 9.01", "Si 1.14 5.19 9.01", "Si -2.72 7.80 9.01", "Si 1.54 2.25 9.01", "Si 7.76 1.34 9.01", "Si 3.88 4.04 9.00", "Si 7.72 8.94 9.00", "Si 1.56 9.81 9.00", "N 4.60 10.04 8.97", "N 6.40 6.19 8.97", "N 2.16 6.56 8.97", "N -2.02 6.24 8.97", "N 8.77 2.72 8.97", "N -0.16 2.43 8.97", "N 4.55 2.48 8.92", "N -4.43 10.30 8.92", "N -0.12 10.01 8.92", "N 4.39 7.60 7.66", "N 10.97 3.80 7.66", "N 4.39 0.00 7.65", "N 6.80 1.42 7.57", "N 1.95 1.38 7.57", "N -2.17 8.60 7.57", "Si 5.07 1.59 7.57", "Si -3.91 11.19 7.57", "Si -1.16 10.01 7.57", "Si 2.67 7.41 7.56", "Si 9.24 3.60 7.56", "Si -1.50 5.39 7.56", "Si 5.41 6.20 7.56", "Si -1.16 2.41 7.56", "Si 5.08 9.18 7.56", "N 8.52 5.16 7.55", "N 11.01 1.00 7.55", "N 0.21 5.24 7.55", "N 1.98 8.98 7.53", "N 4.39 4.82 7.53", "N 6.79 8.99 7.53"]}, "run_times": ["r²SCAN+rVV10 relaxation of the starting surface in our DFT code, with other functionals' single points (150 atoms): 835 s on 16 vCPUs (AMD EPYC).", "r²SCAN+rVV10 relaxations of a gas in our DFT code, with other functionals' single points, 5 runs (2 to 3 atoms): 29 to 800 s each on 8 vCPUs (AMD EPYC).", "relaxations with the treatment undone, on the learned potential PET-MAD-S (1.6): 436 s on 16 vCPUs (AMD EPYC).", "HSE06 single points in our DFT code, from r²SCAN+rVV10's states, 2 runs (147 to 150 atoms): 35 to 36 s each on one H100.", "basin hopping on the learned potentials PET-MAD-XS and PET-MAD-S (1.6), 2 runs (147 atoms): 2,057 to 2,380 s each on 16 vCPUs (Intel Xeon).", "r²SCAN+rVV10 relaxations of a coverage's candidates in our DFT code, with other functionals' single points (147 atoms): 3,676 s on 16 vCPUs (Intel Xeon).", "relaxations with a learned potential, and not DFT (147 atoms): 1 s on one shared H100.", "a look for atoms to remove, on the learned potential PET-MAD-S (1.6): 2 s on 16 vCPUs (AMD EPYC)."]}